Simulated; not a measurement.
{"film": "amorphous In–Zn oxide (In:Zn = 1:2)", "defect": "an oxygen vacancy", "method": "Plane-wave PAW DFT in VASP 6.6.1, with the potentials In_d, Ga_d_GW, Zn, O and H, at 450 eV, in a periodic amorphous cell of about 72 metal atoms, made self-consistent at the one k-point (¼, ¼, ¼). Each run begins with a rough one in PBEsol, which in a charged cell gives a BRMIX warning, as it starts from neutral atoms. Every run is a single point at a structure that r²SCAN relaxed in our DFT code, in a cell that a learned potential had quenched. A defect's structure is a minimum from a search about one site. It needn't be the lowest there, nor its charge the stable one. The cell has one defect for about 100 O, and a uniform background cancels any charge. Its O are matched to the perfect film's by the least movement, which also names any vacant site, and a distance from the defect is from the nearest of that site and its H. The O K edge is the absorption of X-rays by one O's 1s electron, in the dipole approximation, as the mean of three polarisations. The cell is made self-consistent, without spin, with a whole 1s electron or half of one taken from that O and from the cell, in the meta-GGA r²SCAN or LAK. With that density held, the empty levels are found at four special k-points. A line's energy is its level, plus the cost in total energy of the whole hole in the same functional, plus one constant for each method, which puts crystalline ZnO's highest peak at 537.6 eV, the median of seven published spectra, which span 1.1 eV. Lines are Gaussians, 1 eV wide at half height, and there are no vibrations or excitations of a second electron. Everything is for 528 to 548 eV. The edge is where the cross-section first reaches 0.25 Mb, the mean energy is weighted by it, and a peak is a maximum that stands out by 3% of the highest. An initial-state shift is the depth of r²SCAN's 1s level with no hole, less the mean in the perfect cell. For that, the levels of the half of the atoms that lie furthest from the defect are aligned with the perfect cell's. The O is the hydroxyl's, or at a vacancy the one within 4 Å whose level the vacancy changes most, up or down. It's compared with the O at the same site of the perfect film. A film's spectrum would be the mean over all its O. In, Ga and Zn count as bonded to O within 2.65, 2.35 and 2.5 Å, and to H within 2.45, 2.2 and 2.25, and H to O within 1.3.", "film's_making": "The film is modelled by 7 cubic, periodic and stoichiometric cells of 156 atoms, with no surface and no hydrogen of their own. A learned potential cooled each from a melt, at 10 K/ps from 1,900 to 700 K, at no pressure. 1 more of this film's cells was dropped for beginning to crystallise. r²SCAN relaxed the cells to zero pressure, though a cube keeps a shear stress of about 1 GPa, and aged them: it put a vacancy (neutral, and +2) or a proton at each O, or a hydride beside each metal atom, relaxed, undid that and relaxed again, and kept any form that was over 0.04 eV lower with no O–O or metal–metal bond. A wider search can still find lower ones. A sputtered or ALD film isn't made so, and its structure may differ.", "known_errors": "At three sites in r²SCAN with a whole hole, a 3×3×3 mesh in place of the four k-points changed the cross-section by 1% on average, and moved the edge and peaks by at most 0.1 eV, though a faint peak can come or go. No larger cell was tried, and no second code has repeated a spectrum.", "lab_check": "Six measured peaks of crystalline β-Ga₂O₃, In₂O₃ and Mg(OH)₂ were compared with our nearest ones. On the scale that we had fixed beforehand, from the highest peaks of ZnO and MgO, r²SCAN's with a whole hole were 1.0 eV off on average, or 30% of the peaks' spacing, which misses our bar of 15%. That matched different peaks of MgO, so after seeing the spectra we set the scale here on ZnO alone. On it the miss is 0.5 eV (15%) with a whole hole in either functional, which is no fresh test. Half a hole does as well on the oxides, but gives no separate first peak in the hydroxide. The heights weren't checked, and we found no measured spectrum of a film like these or of a defect.", "series": "O K edges: oxygen vacancies in amorphous In–Zn oxide (In:Zn = 1:2)", "cell": {"name": "cell 5, site 111", "atoms_with_no_defect": "In24 Zn48 O84", "side_Å": 12.48, "film's_density_g/cm³": 6.17}, "charge": "0", "metals_about_the_vacant_site_in_the_perfect_film": "InZn3", "atoms_within_4_Å_of_the_defect_or_described_below,_by_their_numbers_in_this_cell,_xyz_in_Å": "the vacant site: 0.00 0.00 0.00; Zn 40: -0.88 -0.43 1.41; Zn 41: 0.54 -1.74 0.01; O 99: 1.64 1.14 0.91; In 14: -1.23 1.68 -0.78; O 82: 0.58 1.45 -1.92; Zn 50: 2.19 1.35 -0.90; O 112: -1.74 0.09 -2.36; In 8: 0.13 -0.63 -2.92; O 135: 0.93 -2.21 -1.81; O 107: -1.03 2.65 1.21; O 73: 2.24 -1.89 1.03; O 105: -0.03 -1.56 2.90; Zn 52: 2.79 -0.15 1.76; O 109: -2.42 0.14 2.38; O 144: -0.75 -3.39 0.01; In 0: 1.00 2.55 2.20; O 113: 3.29 -0.10 -1.54; O 93: -3.43 1.44 -0.58; Zn 56: -3.59 -0.30 -1.54", "about_this_form": ["In r²SCAN this form's highest filled level lies over the conduction edge or within 0.3 eV of it, so in a larger cell the band may take its electrons.", "The film doesn't go back once this defect is undone, so its changes include a lasting rearrangement."], "O": "atom 112", "is": "the most changed O within 4 Å", "neighbours_(and_how_many_O_each_metal_has)": "Zn at 1.97 Å (4 O), Zn at 2.07 Å (5 O), In at 2.08 Å (5 O), In at 2.29 Å (5 O)", "from_the_defect_Å": 2.93, "in_the_perfect_film": "Zn at 1.97 Å (4 O), In at 2.06 Å (4 O), Zn at 2.13 Å (4 O), In at 2.28 Å (6 O)", "moved_from_there_Å": 0.21, "initial-state_shift_in_r²SCAN_eV": -0.01, "of_which_the_change_from_the_perfect_film_eV": -0.38, "absorption_in_the_perfect_film": {"cross-section_in_Mb_at_every_0.5_eV_from_528_eV": {"r²SCAN, whole hole": "0.00 0.00 0.00 0.00 0.02 0.09 0.22 0.35 0.46 0.61 0.74 0.86 0.87 0.83 0.78 0.75 0.78 0.81 0.75 0.68 0.67 0.63 0.54 0.50 0.48 0.50 0.53 0.47 0.37 0.33 0.33 0.33 0.33 0.31 0.30 0.31 0.30 0.30 0.30 0.31 0.36", "r²SCAN, half a hole": "0.00 0.00 0.00 0.01 0.04 0.11 0.24 0.40 0.56 0.69 0.82 0.92 0.91 0.85 0.83 0.84 0.91 0.96 0.94 0.92 0.88 0.76 0.68 0.62 0.62 0.68 0.67 0.53 0.45 0.44 0.43 0.41 0.37 0.35 0.36 0.34 0.32 0.32 0.32 0.36 0.42", "LAK, whole hole": "0.00 0.00 0.00 0.00 0.02 0.11 0.24 0.34 0.45 0.59 0.73 0.87 0.90 0.84 0.76 0.71 0.75 0.78 0.71 0.64 0.63 0.60 0.51 0.48 0.46 0.49 0.52 0.46 0.37 0.33 0.32 0.32 0.32 0.31 0.30 0.31 0.30 0.29 0.29 0.30 0.35"}, "peaks_in_eV_(and_Mb)": {"r²SCAN, whole hole": "533.7 (0.88), 536.4 (0.81), 540.9 (0.53)", "r²SCAN, half a hole": "533.7 (0.93), 536.6 (0.96), 540.7 (0.70)", "LAK, whole hole": "533.8 (0.90), 536.4 (0.78), 540.9 (0.52)"}, "edge_eV": {"r²SCAN, whole hole": 531.09, "r²SCAN, half a hole": 531.04, "LAK, whole hole": 531.02}, "mean_energy_eV": {"r²SCAN, whole hole": 538.09, "r²SCAN, half a hole": 538.17, "LAK, whole hole": 538.05}}, "absorption_with_the_defect": {"cross-section_in_Mb_at_every_0.5_eV_from_528_eV": {"r²SCAN, whole hole": "0.00 0.00 0.00 0.00 0.02 0.11 0.29 0.47 0.59 0.58 0.53 0.57 0.61 0.66 0.72 0.77 0.80 0.81 0.85 0.89 0.84 0.70 0.60 0.55 0.51 0.52 0.51 0.45 0.40 0.36 0.32 0.31 0.32 0.31 0.32 0.31 0.29 0.29 0.31 0.34 0.36", "r²SCAN, half a hole": "0.00 0.00 0.00 0.02 0.07 0.17 0.34 0.56 0.70 0.67 0.63 0.62 0.60 0.64 0.72 0.82 0.87 0.93 1.04 1.09 1.00 0.87 0.78 0.70 0.69 0.71 0.64 0.56 0.50 0.42 0.38 0.38 0.37 0.39 0.38 0.34 0.32 0.34 0.37 0.38 0.40", "LAK, whole hole": "0.00 0.00 0.00 0.00 0.03 0.14 0.31 0.46 0.56 0.54 0.51 0.56 0.61 0.66 0.71 0.75 0.79 0.80 0.83 0.85 0.79 0.65 0.57 0.52 0.49 0.49 0.49 0.44 0.39 0.35 0.31 0.30 0.31 0.31 0.32 0.31 0.28 0.28 0.31 0.34 0.36"}, "peaks_in_eV_(and_Mb)": {"r²SCAN, whole hole": "532.2 (0.60), 537.5 (0.89)", "r²SCAN, half a hole": "532.1 (0.71), 537.4 (1.09)", "LAK, whole hole": "532.1 (0.56), 537.4 (0.85)"}, "edge_eV": {"r²SCAN, whole hole": 530.9, "r²SCAN, half a hole": 530.77, "LAK, whole hole": 530.84}, "mean_energy_eV": {"r²SCAN, whole hole": 538.23, "r²SCAN, half a hole": 538.29, "LAK, whole hole": 538.21}}, "change_from_the_perfect_film_eV": {"edge": {"r²SCAN, whole hole": -0.19, "r²SCAN, half a hole": -0.27, "LAK, whole hole": -0.18}, "mean energy": {"r²SCAN, whole hole": 0.14, "r²SCAN, half a hole": 0.12, "LAK, whole hole": 0.16}}, "run_times": ["r²SCAN ground state, with core levels and field gradients, in VASP, 2 runs (155 to 156 atoms): 443 to 573 s each on 16 vCPUs (AMD EPYC, Intel Xeon).", "r²SCAN single point with a core hole, and its absorption at that density, in VASP, 2 runs (155 to 156 atoms): 1,780 to 2,147 s each on 16 vCPUs (AMD EPYC).", "r²SCAN single point with half a core hole, and its absorption at that density, in VASP, 2 runs (155 to 156 atoms): 1,642 to 1,875 s each on 16 vCPUs (Intel Xeon).", "LAK single point with a core hole, and its absorption at that density, in VASP, 2 runs (155 to 156 atoms): 1,516 to 1,968 s each on 16 vCPUs (AMD EPYC).", "LAK ground state, with core levels and field gradients, in VASP, 2 runs (155 to 156 atoms): 672 to 694 s each on 16 vCPUs (AMD EPYC, Intel Xeon)."]}